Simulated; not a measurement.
{"material": "amorphous La₅₄Ti₄₆ oxide", "family": "amorphous high-κ oxides", "design": {"base": "La", "second": "Ti", "second_percent": 46, "third": null, "third_percent": 0, "fourth": null, "fourth_percent": 0, "nitrogen": 0}, "nominal_atomic_percent": {"La": 19.78, "O": 63.37, "Ti": 16.85}, "method": "One cell of this glass, which learned potentials quenched from the melt and DFT then relaxed. One cell's values scatter about the glass's. Springs kept the hot anions from pairing. So fast a quench leaves more disorder than a real glass has, and the composition may really crystallise or unmix. VASP then calculated the cells in r²SCAN+rVV10 at one k-point, without spin. A cell counts as relaxed if no force is over 0.15 eV/Å. A learned potential proposes how the ions follow a strain or a field, and directions in which it slides are pinned. That can leave one cell's modulus a fifth too high. The moduli are Voigt's averages, an upper bound. Neighbours are counted within 1.32 times the cation's usual distance to its three nearest anions, and their means are over the cations. The mean bond length averages each kind of bond's median. The formation energy is from the elements' crystals and molecules, whose runs had their own cutoff and k-meshes, with no correction. The electrons' responses are plain r²SCAN's. The spectrum is of independent electrons on a finer mesh, with the empty bands raised by HSE06's shift. Tauc's line is fitted where α is 30,000 to 200,000 per cm, and no gap is given where it ends well below the cells' lowest transitions. The index is at 633 nm, from ε∞ in a finite field, with that spectrum's dispersion.", "check_against_measurements": {"summary": "Against measurements on dense films and bulk glasses of oxides and oxynitrides, this method's mean error, and its root-mean-square error in a change, were: density 1% low and 5% (45 cases); Young's modulus 18% low and 21% (29 cases); index 1% high and 3% (34 cases); dielectric constant κ 3% low and 37% (76 cases); Tauc gap 13% low and 23% (31 cases, and 1 with no value). Over amorphous materials of all sorts, they were 1% high and 2% for 50 bond lengths, and 1% high and 13% for 53 coordination numbers. No formation energy or thermal conductivity was compared.", "properties": {"density": {"bar": "met", "least_change_taken_as_resolved": "12%"}, "Young's modulus": {"bar": "missed, with an error in a change of 21% (23% among films), against a bar of 11% and 64% for predicting no change", "least_change_taken_as_resolved": "26%"}, "refractive index": {"bar": "missed, with an error in a change of 4.1% among films, against a bar of 3.5% and 19% for predicting no change", "least_change_taken_as_resolved": "7%"}, "dielectric constant κ": {"bar": "missed, with an error in a change of 37% (45% among films), against a bar of 15% and 90% for predicting no change", "least_change_taken_as_resolved": "57%"}, "Tauc gap": {"bar": "missed, with an error in a change of 23%, against a bar of 9% and 39% for predicting no change", "least_change_taken_as_resolved": "26%"}, "mean bond length": {"bar": "missed, with an error in a change of 2.7% among films, against a bar of 2% and 22% for predicting no change", "least_change_taken_as_resolved": "4%"}, "mean coordination number": {"bar": "missed, with an error in a change of 13% (15% among films), against a bar of 10% and 69% for predicting no change", "least_change_taken_as_resolved": "17%"}}}, "known_limit": "In the comparison with measurements, five of nine films with much La or Zr had a calculated κ of 1.6 to 1.8 times the measured one, though two of LaLuO₃ had a third too little. So a rise in κ that comes from adding either may not be real.", "atoms_in_the_cell": {"La": 20, "O": 64, "Ti": 17}, "density_g_per_cm3": 5.404, "youngs_modulus_gpa": 96.909, "mean_coordination": 6.514, "mean_bond_length_angstrom": 2.287, "formation_energy_ev_per_atom": -3.598, "bulk_modulus_gpa": 97.341, "shear_modulus_gpa": 36.321, "failures": [], "structure_from_the_learned_potential": {"cubic_cell_side_angstrom": 11.286, "positions_angstrom": {"La": [[3.635, 3.451, 10.533], [0.465, 8.93, 3.931], [11.175, 4.115, 0.631], [5.732, 0.224, 4.948], [11.181, 4.194, 7.921], [9.527, 0.184, 5.442], [8.116, 3.013, 10.208], [1.957, 11.1, 6.883], [5.023, 10.87, 8.871], [2.929, 6.343, 1.847], [6.028, 7.91, 11.097], [0.28, 0.979, 9.939], [5.767, 5.717, 7.639], [2.435, 10.255, 0.419], [8.344, 9.804, 2.25], [8.654, 3.694, 3.625], [5.988, 0.917, 1.177], [2.539, 2.011, 2.472], [10.764, 8.598, 7.805], [6.208, 6.817, 3.953]], "O": [[4.054, 6.756, 6.028], [4.663, 7.914, 2.362], [7.574, 7.191, 1.699], [10.013, 10.743, 9.027], [9.566, 6.284, 7.696], [2.214, 8.885, 2.409], [1.052, 3.278, 9.815], [10.705, 5.301, 2.979], [3.573, 3.702, 5.546], [8.128, 2.148, 5.39], [2.129, 11.064, 9.329], [4.126, 5.251, 3.741], [7.301, 0.789, 10.125], [5.134, 2.154, 3.434], [4.215, 10.78, 6.621], [3.754, 1.411, 0.508], [8.701, 9.627, 7.048], [4.192, 10.909, 2.742], [5.492, 8.679, 7.411], [6.951, 0.422, 7.314], [2.729, 8.717, 7.68], [0.01, 2.208, 6.282], [2.112, 1.213, 4.71], [0.05, 10.072, 6.032], [8.4, 0.938, 1.892], [7.13, 3.777, 8.082], [7.145, 9.686, 9.181], [0.226, 9.486, 11.277], [2.376, 2.154, 7.274], [1.407, 4.939, 6.282], [4.021, 4.287, 8.237], [5.049, 5.761, 0.744], [5.181, 9.002, 4.71], [5.556, 2.347, 6.182], [1.367, 3.801, 4.018], [7.282, 7.159, 8.788], [6.335, 4.774, 5.398], [6.458, 9.958, 0.883], [0.889, 0.802, 1.118], [4.171, 6.652, 9.364], [8.504, 6.137, 3.946], [2.18, 7.632, 11.257], [9.932, 8.127, 2.676], [10.012, 4.679, 5.545], [0.958, 7.343, 9.165], [6.44, 4.459, 2.867], [9.715, 7.736, 10.0], [2.319, 4.063, 1.142], [10.429, 10.952, 3.175], [7.713, 10.538, 4.306], [6.144, 3.245, 0.3], [1.751, 6.486, 4.149], [7.424, 5.56, 10.628], [7.479, 7.224, 6.148], [8.67, 4.646, 1.427], [8.916, 1.794, 8.168], [9.853, 4.691, 9.813], [4.58, 1.842, 8.889], [10.05, 2.05, 0.084], [2.682, 9.292, 4.983], [10.829, 6.492, 0.774], [4.073, 9.159, 10.259], [10.618, 2.565, 2.723], [10.651, 7.278, 5.441]], "Ti": [[6.623, 4.864, 1.029], [0.242, 7.76, 10.908], [8.258, 11.22, 8.781], [5.202, 3.733, 4.419], [1.591, 2.689, 5.574], [7.394, 2.272, 7.048], [10.3, 1.105, 1.837], [2.966, 5.515, 5.264], [8.84, 6.258, 9.522], [7.29, 8.593, 7.6], [0.303, 5.249, 4.509], [9.284, 6.527, 2.131], [9.153, 6.371, 5.773], [3.984, 8.756, 6.257], [4.116, 2.738, 7.38], [3.827, 9.266, 3.327], [2.923, 7.843, 9.422]]}}, "structure_relaxed_by_dft": {"cubic_cell_side_angstrom": 11.236, "positions_angstrom": {"La": [[3.66, 3.47, 10.488], [0.45, 8.872, 3.933], [11.149, 4.069, 0.625], [5.705, 0.232, 4.942], [11.105, 4.066, 7.882], [9.497, 0.205, 5.429], [8.082, 2.987, 10.184], [1.934, 11.064, 6.847], [4.988, 10.868, 8.871], [2.9, 6.318, 1.842], [6.022, 7.887, 11.016], [0.314, 0.915, 9.944], [5.764, 5.722, 7.616], [2.48, 10.203, 0.458], [8.308, 9.749, 2.246], [8.6, 3.649, 3.576], [5.968, 0.925, 1.199], [2.57, 2.003, 2.462], [10.709, 8.517, 7.763], [6.172, 6.809, 3.923]], "O": [[4.039, 6.736, 6.007], [4.634, 7.887, 2.358], [7.53, 7.146, 1.66], [9.992, 10.678, 8.98], [9.513, 6.212, 7.664], [2.188, 8.827, 2.404], [1.044, 3.239, 9.777], [10.638, 5.252, 2.955], [3.543, 3.682, 5.497], [8.063, 2.138, 5.344], [2.188, 11.031, 9.268], [4.108, 5.242, 3.731], [7.278, 0.772, 10.092], [5.128, 2.133, 3.414], [4.187, 10.744, 6.611], [3.755, 1.374, 0.462], [8.649, 9.651, 7.037], [4.127, 10.868, 2.696], [5.444, 8.648, 7.406], [6.897, 0.442, 7.287], [2.683, 8.68, 7.643], [11.231, 2.095, 6.201], [2.165, 1.197, 4.687], [0.039, 10.001, 6.021], [8.355, 0.991, 1.939], [7.123, 3.789, 8.048], [7.105, 9.647, 9.155], [0.245, 9.488, 11.197], [2.318, 2.191, 7.257], [1.376, 4.901, 6.249], [3.977, 4.315, 8.187], [4.99, 5.723, 0.72], [5.154, 8.978, 4.699], [5.521, 2.37, 6.15], [1.35, 3.777, 3.987], [7.278, 7.165, 8.753], [6.333, 4.767, 5.369], [6.435, 9.919, 0.879], [0.922, 0.812, 1.156], [4.192, 6.652, 9.324], [8.462, 6.118, 3.909], [2.188, 7.619, 11.203], [9.895, 8.081, 2.628], [9.944, 4.612, 5.511], [0.962, 7.31, 9.129], [6.393, 4.432, 2.842], [9.679, 7.682, 9.973], [2.317, 4.055, 1.135], [10.38, 10.881, 3.176], [7.66, 10.48, 4.279], [6.093, 3.23, 0.285], [1.73, 6.466, 4.135], [7.349, 5.504, 10.527], [7.447, 7.213, 6.127], [8.619, 4.619, 1.373], [8.896, 1.779, 8.107], [9.818, 4.643, 9.781], [4.578, 1.89, 8.843], [10.012, 2.0, 0.102], [2.658, 9.264, 4.961], [10.839, 6.452, 0.782], [4.066, 9.135, 10.222], [10.58, 2.547, 2.75], [10.579, 7.21, 5.417]], "Ti": [[6.573, 4.855, 1.008], [0.259, 7.744, 10.864], [8.241, 11.166, 8.735], [5.193, 3.725, 4.397], [1.575, 2.661, 5.522], [7.349, 2.282, 7.011], [10.262, 1.092, 1.861], [2.939, 5.504, 5.242], [8.808, 6.203, 9.472], [7.246, 8.593, 7.562], [0.281, 5.216, 4.499], [9.248, 6.476, 2.11], [9.082, 6.298, 5.747], [3.961, 8.723, 6.243], [4.067, 2.765, 7.339], [3.792, 9.231, 3.326], [2.919, 7.826, 9.37]]}}, "run_times": ["melt and quench on the learned potential PET-MAD-S 1.6 (with VASP's single points, to correct its pressure), 6 runs (101 atoms): 7,228 to 13,974 s each on 4 vCPUs (AMD EPYC).", "r²SCAN+rVV10 relaxation in VASP, 6 runs (101 atoms): 634 to 3,073 s each on 16 vCPUs (AMD EPYC, Intel Xeon).", "r²SCAN response to a field in VASP, 4 runs (101 atoms): 1,892 to 6,715 s each on 16 vCPUs (AMD EPYC, Intel Xeon).", "r²SCAN+rVV10 force constants in VASP, 4 runs (101 atoms): 1,545 to 2,763 s each on 16 vCPUs (AMD EPYC).", "r²SCAN+rVV10 elastic constants in VASP, 6 runs (101 atoms): 1,385 to 4,797 s each on 16 vCPUs (AMD EPYC, Intel Xeon).", "HSE06 levels in VASP, 4 runs (101 atoms): 408 to 704 s each on 16 vCPUs (AMD EPYC, Intel Xeon).", "r²SCAN optical spectrum in VASP, 4 runs (101 atoms): 908 to 2,322 s each on 16 vCPUs (AMD EPYC, Intel Xeon)."]}